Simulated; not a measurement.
{"material": "amorphous Ba₀.₆Y₀.₄O₁.₂ on SiGe₃", "family": "amorphous insulators on silicon, germanium and other cubic channels", "design": {"channel": "SiGe3", "host": "Ba", "guest": "Y", "share": 0.4, "nitrogen": 0}, "what": "one cell of amorphous Ba₀.₆Y₀.₄O₁.₂", "formula": "Ba24Y16O48", "method": "Quenched from the melt with the learned potential PET-MAD, which also gave the vibrations, and relaxed with its cell in r²SCAN (our DFT code). The gap with vibrations is from one snapshot, so its difference from the gap at rest is noisy. A gap is at Γ. It passes over one filled level for every 20 anions, and up to as many empty ones that are spread over fewer than ten atoms. The optical permittivity is from r²SCAN in VASP.", "check_against_measurements": {"summary": "This method failed its check, against internal photoemission from one group on 12 channels and photoemission from seven groups on silicon. Between channels, a change in the insulator's conduction edge over the channel's valence edge was 0.68 eV off (root mean square), where 0.5 was allowed and predicting no change gives 0.70. A change of insulator was 0.69 eV off for electrons, against 0.64, and 0.87 for holes, against 0.92. Without silica, both were about twice as far off as predicting no change. Against internal photoemission, the conduction edges of insulators other than silica lay 0.5 eV too low on silicon, on average, and 0.5 eV too high on germanium. Barriers for holes were 0.7 eV too high on average, and Al₂O₃'s and HfO₂'s on silicon 0.9 to 2.3 eV too high. Nine of the alloy channels weren't compared, SiGe among them. The channel's gap, which the barrier for electrons subtracts, is unchecked, as are the density, the permittivity and the bonds.", "properties": {}}, "caveats": ["By our own rule, a cell is partly crystallised if its cations' strongest Bragg peak is over half a perfect crystal's. Glassy ones have 0.15 to 0.4 of it, and some lie between.", "The hybrid's gaps of these glasses can miss those of real films by about 2 eV either way. Silica's is 9.9 eV against a measured 8.9 (Afanas'ev and Stesmans, 2000)."], "quench_ps": 13.8, "partly_crystallised": false, "density_g_cm3": 4.59, "optical_permittivity_zz": 3.336, "gap_ev": {"r2scan": 2.307, "hse06": 3.084, "dielectric_dependent_pbe0": 4.171, "dielectric_dependent_pbe0_with_vibrations": 3.988}, "cations": {"Ba": {"anions_around": 5.0, "median_bond_angstrom": 2.658}, "Y": {"anions_around": 5.375, "median_bond_angstrom": 2.255}}, "largest_force_left_ev_angstrom": 0.025, "structure_from_learned_potential": {"lattice_angstrom": [[12.58, 0.0, 0.0], [0.0, 12.58, 0.0], [0.0, 0.0, 12.58]], "sites_fractional": [["Y", 0.9226, 0.2421, 0.8137], ["Ba", 0.0754, 0.3211, 0.4641], ["Y", 0.6636, 0.7799, 0.8723], ["O", 0.4705, 0.5697, 0.4518], ["Ba", 0.2823, 0.5309, 0.4991], ["Y", 0.0004, 0.4176, 0.0023], ["O", 0.1671, 0.224, 0.2786], ["O", 0.6443, 0.4319, 0.9155], ["Ba", 0.5523, 0.7247, 0.3512], ["Y", 0.9653, 0.5011, 0.2601], ["Ba", 0.6721, 0.0329, 0.7579], ["Ba", 0.1279, 0.1802, 0.0606], ["O", 0.3592, 0.3434, 0.8133], ["O", 0.035, 0.5649, 0.0977], ["Y", 0.3075, 0.1998, 0.3823], ["Ba", 0.702, 0.5248, 0.0907], ["O", 0.6355, 0.6551, 0.7422], ["Ba", 0.2259, 0.2294, 0.7157], ["O", 0.8866, 0.3968, 0.1328], ["O", 0.3171, 0.3682, 0.3963], ["O", 0.3504, 0.5756, 0.9316], ["O", 0.6883, 0.1037, 0.1665], ["Ba", 0.9094, 0.7216, 0.0719], ["Y", 0.7896, 0.3106, 0.5908], ["O", 0.6696, 0.953, 0.9476], ["Y", 0.5595, 0.5638, 0.6035], ["Ba", 0.9483, 0.7634, 0.7429], ["O", 0.3827, 0.775, 0.2447], ["O", 0.6648, 0.6619, 0.5117], ["Y", 0.7508, 0.5248, 0.8065], ["O", 0.1777, 0.4335, 0.6502], ["Ba", 0.5923, 0.0841, 0.4672], ["Ba", 0.3232, 0.9659, 0.2141], ["O", 0.2328, 0.7303, 0.0732], ["Ba", 0.8693, 0.9812, 0.9906], ["O", 0.6778, 0.4371, 0.6447], ["O", 0.9578, 0.3122, 0.6422], ["Ba", 0.4963, 0.4359, 0.3004], ["O", 0.2468, 0.0285, 0.0377], ["O", 0.1258, 0.4915, 0.3296], ["O", 0.4481, 0.115, 0.3281], ["O", 0.3073, 0.9221, 0.785], ["Y", 0.6428, 0.9475, 0.1155], ["Ba", 0.5493, 0.2964, 0.7621], ["O", 0.5461, 0.6018, 0.1793], ["O", 0.8652, 0.7789, 0.5551], ["O", 0.7859, 0.8631, 0.1628], ["O", 0.6649, 0.8969, 0.462], ["Y", 0.1995, 0.5659, 0.0231], ["O", 0.991, 0.8462, 0.9341], ["Ba", 0.4175, 0.7423, 0.7949], ["Ba", 0.2027, 0.6825, 0.2615], ["O", 0.2538, 0.1433, 0.5328], ["O", 0.8982, 0.6525, 0.2961], ["O", 0.5071, 0.1196, 0.6728], ["O", 0.3936, 0.5719, 0.6754], ["O", 0.5136, 0.7755, 0.9757], ["O", 0.3844, 0.296, 0.1828], ["Ba", 0.1842, 0.8711, 0.9366], ["Ba", 0.381, 0.9817, 0.6219], ["O", 0.7287, 0.2217, 0.4637], ["O", 0.0804, 0.301, 0.8454], ["Y", 0.2352, 0.3853, 0.2271], ["Ba", 0.7959, 0.2569, 0.2782], ["Ba", 0.7257, 0.2591, 0.0048], ["Ba", 0.4411, 0.3914, 0.0063], ["O", 0.3098, 0.5388, 0.1676], ["Ba", 0.4342, 0.0269, 0.9289], ["O", 0.161, 0.3828, 0.0667], ["O", 0.5279, 0.203, 0.9834], ["O", 0.7638, 0.2174, 0.7367], ["Y", 0.5196, 0.1793, 0.1668], ["O", 0.4816, 0.0074, 0.1229], ["Y", 0.0266, 0.4527, 0.7413], ["O", 0.8851, 0.4048, 0.8665], ["O", 0.7716, 0.6535, 0.9321], ["Y", 0.6959, 0.8024, 0.6082], ["O", 0.6292, 0.3311, 0.1797], ["Ba", 0.8484, 0.5837, 0.5035], ["O", 0.9009, 0.5667, 0.7045], ["Ba", 0.8403, 0.8465, 0.3645], ["O", 0.9244, 0.1686, 0.9688], ["O", 0.1219, 0.5329, 0.8668], ["Y", 0.4198, 0.6846, 0.0947], ["O", 0.5561, 0.8683, 0.7115], ["O", 0.9035, 0.4005, 0.3954], ["Y", 0.2878, 0.4919, 0.7852], ["O", 0.779, 0.8578, 0.7636]]}, "structure_after_r2scan": {"lattice_angstrom": [[12.505, 0.248, 0.205], [0.248, 12.965, 0.366], [0.205, 0.366, 12.259]], "sites_fractional": [["Y", 0.9283, 0.2486, 0.8203], ["Ba", 0.0858, 0.3214, 0.4825], ["Y", 0.6695, 0.78, 0.8942], ["O", 0.4785, 0.5434, 0.4646], ["Ba", 0.2833, 0.5348, 0.4971], ["Y", 0.0068, 0.4081, 0.0055], ["O", 0.1654, 0.2344, 0.2936], ["O", 0.6472, 0.4396, 0.9273], ["Ba", 0.5423, 0.7084, 0.3406], ["Y", 0.9507, 0.4799, 0.2635], ["Ba", 0.6786, 0.0472, 0.7143], ["Ba", 0.1234, 0.1812, 0.0838], ["O", 0.3736, 0.3719, 0.8217], ["O", 0.0135, 0.5458, 0.1003], ["Y", 0.312, 0.2067, 0.3875], ["Ba", 0.7163, 0.5246, 0.1075], ["O", 0.6242, 0.6782, 0.7475], ["Ba", 0.2513, 0.2469, 0.7398], ["O", 0.8968, 0.3666, 0.1461], ["O", 0.3105, 0.3713, 0.4076], ["O", 0.3367, 0.595, 0.9363], ["O", 0.6924, 0.0986, 0.1952], ["Ba", 0.9405, 0.7219, 0.0297], ["Y", 0.794, 0.3103, 0.5864], ["O", 0.6562, 0.9478, 0.9425], ["Y", 0.5535, 0.566, 0.6139], ["Ba", 0.953, 0.769, 0.7099], ["O", 0.3613, 0.7609, 0.2367], ["O", 0.6488, 0.6685, 0.5133], ["Y", 0.7531, 0.5281, 0.8139], ["O", 0.1825, 0.4443, 0.6576], ["Ba", 0.6264, 0.0347, 0.4098], ["Ba", 0.3404, 0.9622, 0.2287], ["O", 0.1574, 0.728, 0.0769], ["Ba", 0.8647, 0.9827, 0.9329], ["O", 0.687, 0.4473, 0.6497], ["O", 0.9576, 0.3245, 0.6512], ["Ba", 0.5058, 0.4161, 0.3203], ["O", 0.2439, 0.0315, 0.0617], ["O", 0.1078, 0.4898, 0.3375], ["O", 0.4465, 0.1041, 0.3473], ["O", 0.3306, 0.9231, 0.7939], ["Y", 0.6617, 0.9505, 0.1312], ["Ba", 0.5626, 0.2976, 0.7855], ["O", 0.5358, 0.5777, 0.1789], ["O", 0.851, 0.7837, 0.5264], ["O", 0.8273, 0.8733, 0.1074], ["O", 0.6539, 0.8689, 0.2942], ["Y", 0.1827, 0.5685, 0.0294], ["O", 0.0056, 0.8556, 0.8784], ["Ba", 0.4183, 0.744, 0.7993], ["Ba", 0.1781, 0.6842, 0.2667], ["O", 0.2501, 0.1681, 0.5501], ["O", 0.8484, 0.6146, 0.2805], ["O", 0.4873, 0.1263, 0.7354], ["O", 0.3819, 0.5953, 0.6749], ["O", 0.511, 0.7598, 0.978], ["O", 0.3878, 0.2966, 0.2061], ["Ba", 0.1873, 0.8894, 0.9431], ["Ba", 0.3881, 0.0143, 0.6214], ["O", 0.7342, 0.1887, 0.4983], ["O", 0.0838, 0.3094, 0.8557], ["Y", 0.2328, 0.3918, 0.2361], ["Ba", 0.8015, 0.2395, 0.296], ["Ba", 0.7385, 0.2646, 0.0178], ["Ba", 0.4486, 0.4039, 0.0192], ["O", 0.2921, 0.5473, 0.1727], ["Ba", 0.4507, 0.0334, 0.9322], ["O", 0.1702, 0.387, 0.0712], ["O", 0.5357, 0.2192, 0.9961], ["O", 0.7718, 0.2177, 0.7514], ["Y", 0.5243, 0.1791, 0.174], ["O", 0.4963, 0.016, 0.132], ["Y", 0.0251, 0.458, 0.744], ["O", 0.8837, 0.4075, 0.8739], ["O", 0.7741, 0.6469, 0.9379], ["Y", 0.6939, 0.7934, 0.6121], ["O", 0.6375, 0.3195, 0.1958], ["Ba", 0.8318, 0.5754, 0.5038], ["O", 0.9009, 0.577, 0.7019], ["Ba", 0.8407, 0.8072, 0.3121], ["O", 0.9331, 0.1606, 0.9747], ["O", 0.1114, 0.5351, 0.8709], ["Y", 0.4137, 0.6681, 0.0973], ["O", 0.5843, 0.9244, 0.5861], ["O", 0.8775, 0.3849, 0.4195], ["Y", 0.2826, 0.5083, 0.7902], ["O", 0.7697, 0.8533, 0.7571]]}, "run_times": ["r²SCAN and HSE06 on the channel's crystal in our DFT code (8 atoms): 227 s on 16 vCPUs (AMD EPYC).", "melt, quench and vibrations of the glass with PET-MAD, 6 runs (88 atoms): 1,200 to 1,798 s each on 4 vCPUs (AMD EPYC).", "r²SCAN relaxation of the glass in our DFT code, 6 runs (88 atoms): 262 to 971 s each on 16 vCPUs (AMD EPYC, Intel Xeon).", "levels of the glass in our DFT code, once with HSE06 and twice with dielectric-dependent PBE0, 6 runs (88 atoms): 263 to 503 s each on 16 vCPUs (AMD EPYC, Intel Xeon).", "melt and quench of the insulator on the channel with PET-MAD, 10 runs (214 atoms): 664 to 1,320 s each on 16 vCPUs (AMD EPYC, Intel Xeon).", "r²SCAN relaxation of the stack in our DFT code, 10 runs (214 atoms): 333 to 560 s each on 16 vCPUs (AMD EPYC, Intel Xeon)."]}